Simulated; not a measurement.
{"formula": "Ga2AsP", "space_group": "R3m", "property": "point defect", "of": {"defect": "As on P's site"}, "method": {"name": "r²SCAN supercell at one k-point, searched from several starting structures in PBEsol, corrected for its size, and set against HSE06's band edges", "program": "VASP 6.6.1, with our DFT code for the band edges and the permittivity, and pydefect 0.10.1 for the correction", "known_error": "This sort of defect wasn't checked systematically, but donors' levels deeper than 0.1 eV were 0.4 eV from measured ones on average, and anion vacancies' 0.6 eV; formation energies were 0.5 eV off for Schottky and Frenkel pairs, nearly all in halides, and a like calculation of neutral oxygen vacancies was 0.8 eV off."}, "notes": ["Charges from +2 to −2 were calculated, in a supercell of 48 atoms whose images lie 10.4 Å apart. There, at one mean-value k-point, away from Γ, VASP relaxed 13 defect structures with PBEsol, and then, with r²SCAN, the best at each charge that the defect held. A relaxation stops, often at its first step in the second functional, once it is predicted to gain under 4 meV more in the first or 8 meV in the second, and that gain is counted. One that runs out of steps may have up to 50 meV left. The size correction (after Kumagai and Oba) uses a static permittivity of 12.3 to 12.4 by axis.", "An electron that might trap itself beside it wasn't sought. Only the nearest neighbours are listed, so longer bonds may be left out.", "The remaining notes are on the crystal's structure and ground state.", "The gap in r²SCAN is typically 20 to 30% too narrow, by our tests."], "caution": "Some of these results are doubtful; see the notes after them.", "values": {"host_band_gap_eV": 1.85, "stable_charges": [0], "transition_levels": [], "formation_energy_with_fermi_level_at_valence_band_top_eV": {"0": -0.17}, "formation_energy_with_fermi_level_in_mid_gap_eV": -0.17, "growth_for_these_energies": {"favours_the_defect": "most", "chemical_potentials_from_elements_at_0_K_eV": {"As": 0.0, "P": -0.14}, "in_equilibrium_with": ["the phases into which the crystal would decompose, in its place", "solid GaAs from the Materials Project"]}}, "structure": {"cell": {"a": 3.93, "c": 19.261}, "sites": [["Ga", "3a", 0, 0, 0], ["Ga", "3a", 0, 0, 0.4952], ["As", "3a", 0, 0, 0.6224], ["P", "3a", 0, 0, 0.1226]], "relaxed_in": "r²SCAN", "starting_structure": "a calculated one from the Materials Project"}, "ground_state": {"method": "r²SCAN", "program": "our DFT code", "energy_above_hull_meV_per_atom": 10, "magnetic_order": "none"}, "notes_on_the_results": {"notes": ["Its formation energy is below zero at every Fermi level, so either the crystal takes up this defect in bulk, or a competing phase that would limit it isn't listed.", "Aligned by the mean electrostatic potential, HSE06's valence-band top lies 0.20 eV below r²SCAN's, and its conduction-band bottom 0.21 eV above r²SCAN's, whose gap is 1.45 eV with the supercell's settings. Unless it is said below, a deep level stays put while those edges move, so its depth changes by that edge's shift.", "The defect is neutral at every Fermi level, with no level in the gap.", "At a charge of 0, it has 4 Ga at 2.43 to 2.45 Å, where P had 4 Ga at 2.36 to 2.39 Å.", "These energies put the crystal 10 meV per atom above its competing phases of other formulas, which is within the functional's error, so it is taken as level with them, which narrows the chemical potentials' range or fixes them.", "The remaining notes are on the crystal's structure and ground state.", "Another structure of this formula, one from Alexandria in space group I-42d, lies 6 meV per atom below the crystal."]}, "run_times": {"this_property": ["Our DFT code, r²SCAN single point (4 atoms, 108 k-points): 2 s on 4 vCPUs (AMD EPYC 9R45).", "Our DFT code, HSE06 single point with band energies (4 atoms, 196 k-points, bands at 1 k-point): 16 s on 16 vCPUs (AMD EPYC).", "Our DFT code, r²SCAN single point with band energies (4 atoms, 256 k-points, bands at 4 k-points): 5 s on 4 vCPUs (Intel Xeon 6975P-C).", "Our DFT code, r²SCAN DFPT Γ-point phonons, permittivity and Born charges with their ground state (4 atoms, 256 k-points, 864-point k-mesh for the density and further k-points of its own for the field's response): 1.8 min on 4 vCPUs (AMD EPYC).", "pydefect, finite-size charge corrections, 12 runs: 2 to 3 s each on 4 vCPUs, summing to 30 s.", "Its runs, timed or not, include those on the perfect crystal, and any on an element, but not those behind its hull of competing phases."]}}